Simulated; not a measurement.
{"formula": "C9H8N12O8", "space_group": "P-1", "property": "orbital make-up of the electronic states", "method": {"name": "r²SCAN+rVV10, with Löwdin's projections of the states", "program": "our DFT code", "known_error": "In our tests on 61 crystals, our DFT code and VASP agreed within 0.05 eV on a centre and 1 point on a share nine times in ten, but another choice of orbitals often changes a share by 10 to 60% of itself, and typically moves a centre by 0.1 eV, or by 0.3 for an early metal's d and 0.7 for a metal's p."}, "notes": ["Our DFT code projects the states on free atoms' orbitals, made orthogonal by Löwdin's method, and our own script averages over energy, so counts and shares are approximate.", "A shell's centre is the mean energy of the middle 80% of its filled states, over all its element's atoms, and its marks are the means around their 10% and 90% points. Its count includes its share of the bonds, so a formally empty shell has one too.", "Energies are from the valence-band top, and states are counted down to −12 eV. A shell may have gaps between its marks, so its centre is a mean and needn't be a level. Weight in a distant band can pull a mark far out, and the centre too.", "The shares of the highest filled and the lowest empty state are means over any states that are degenerate with them. Those within 0.3 eV can differ, since a flatter band nearby can outweigh that state.", "The rest of the states lies in shells that aren't named, such as most elements' outer s, or in no orbital, as between the atoms.", "The remaining notes are on the crystal's structure and ground state.", "In a crystal of molecules, the gap in r²SCAN+rVV10 was typically 35 to 45% narrower than by G₀W₀ in our tests."], "caution": "Some of these results are doubtful; see the notes after them.", "structure": {"cell": {"a": 7.971, "b": 8.189, "c": 13.581, "alpha": 90.01, "beta": 103.09, "gamma": 118.91}, "sites": [["C", "2i", 0.0488, 0.3784, 0.1452], ["C", "2i", 0.0693, 0.7714, 0.0246], ["C", "2i", 0.0667, 0.0512, 0.3774], ["C", "2i", 0.1018, 0.6983, 0.9436], ["C", "2i", 0.1041, 0.2234, 0.9824], ["C", "2i", 0.2316, 0.3839, 0.158], ["C", "2i", 0.2499, 0.3031, 0.0729], ["C", "2i", 0.3528, 0.7343, 0.5908], ["C", "2i", 0.3838, 0.4472, 0.2545], ["H", "2i", 0.129, 0.1668, 0.9184], ["H", "2i", 0.1663, 0.5503, 0.4636], ["H", "2i", 0.1779, 0.7692, 0.4682], ["H", "2i", 0.2425, 0.7049, 0.9488], ["H", "2i", 0.3575, 0.4849, 0.5832], ["H", "2i", 0.3938, 0.9984, 0.6106], ["H", "2i", 0.424, 0.5748, 0.3011], ["H", "2i", 0.4575, 0.0558, 0.2945], ["O", "2i", 0.1281, 0.9916, 0.7825], ["O", "2i", 0.1412, 0.2371, 0.715], ["O", "2i", 0.1664, 0.6387, 0.7626], ["O", "2i", 0.1403, 0.5837, 0.2885], ["O", "2i", 0.2046, 0.9357, 0.1854], ["O", "2i", 0.3592, 0.8116, 0.1316], ["O", "2i", 0.4106, 0.5315, 0.9024], ["O", "2i", 0.4327, 0.1718, 0.0398], ["N", "2i", 0.0036, 0.4457, 0.2305], ["N", "2i", 0.0785, 0.0679, 0.7132], ["N", "2i", 0.118, 0.2296, 0.4012], ["N", "2i", 0.1622, 0.9897, 0.4466], ["N", "2i", 0.2151, 0.676, 0.5031], ["N", "2i", 0.2229, 0.8447, 0.1206], ["N", "2i", 0.2521, 0.2796, 0.49], ["N", "2i", 0.2795, 0.1367, 0.5173], ["N", "2i", 0.4108, 0.611, 0.6287], ["N", "2i", 0.4339, 0.9044, 0.6398], ["N", "2i", 0.4398, 0.3149, 0.072], ["N", "2i", 0.4556, 0.3384, 0.2815]], "relaxed_in": "r²SCAN+rVV10", "starting_structure": "a measured one from the Crystallography Open Database"}, "values": {"filled_shells": {"C 2p": {"electrons_per_atom": 2.4, "centre_eV": -5.32, "lower_mark_eV": -9.4, "upper_mark_eV": -1.3}, "H 1s": {"electrons_per_atom": 0.6, "centre_eV": -7.12, "lower_mark_eV": -10.3, "upper_mark_eV": -3.8}, "O 2p": {"electrons_per_atom": 4.3, "centre_eV": -3.52, "lower_mark_eV": -8.3, "upper_mark_eV": -1.2}, "N 2p": {"electrons_per_atom": 3.0, "centre_eV": -5.33, "lower_mark_eV": -9.7, "upper_mark_eV": -1.0}}, "shares_within_0.3_eV_of_the_valence_band_top_percent": {"N 2p": 55, "C 2p": 35, "O 2p": 8, "the rest": 2}, "shares_within_0.3_eV_of_the_conduction_band_bottom_percent": {"C 2p": 36, "O 2p": 33, "N 2p": 29, "the rest": 3}, "shares_of_the_highest_filled_state_percent": {"N 2p": 57, "C 2p": 34, "O 2p": 8, "the rest": 1}, "shares_of_the_lowest_empty_state_percent": {"C 2p": 36, "O 2p": 33, "N 2p": 28, "the rest": 2}}, "ground_state": {"method": "r²SCAN+rVV10", "program": "our DFT code", "energy_above_hull_meV_per_atom": 575, "magnetic_order": "none"}, "notes_on_the_results": {"notes": ["What a shell has below the lowest energy that is counted, as in the 2s bands of N, O and F, is left out, so its count can be short. That limit may run through a band here, so the marks and centres of H 1s may depend on it.", "The remaining notes are on the crystal's structure and ground state.", "Its volume ends 5% smaller than in the measured structure from which it began. The calculation leaves out thermal and zero-point expansion."]}, "run_times": {"this_property": ["Our DFT code, r²SCAN+rVV10 single point with density of states (74 atoms, 48 k-points, 360-point k-mesh for the density of states): 12 min on 16 vCPUs (Intel Xeon)."]}}